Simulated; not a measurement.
{"formula": "MnTi4Se8", "space_group": "F-43m", "property": "relaxed structure and formation energy", "method": {"name": "r²SCAN", "program": "dft", "known_error": "On magnetic metals in our tests, it missed measured formation enthalpies by 0.08 eV per atom and volumes by 2% on average. Its competing phases and elements may have used any of our builds. Put on one zero, their energies agreed within 0.13 meV per atom in nine of ten, but about one magnetic run in fifty ended in another state."}, "notes": ["A learned potential took the relaxation's first steps, and DFT finished it. No distortion of lower symmetry was looked for, except any that an order of spins or orbitals brings, so the crystal may be unstable against one.", "The hull is built from a list of measured and predicted phases of these elements, in the same method. Most of those were relaxed by a learned potential and then loosely by DFT, which in a few left the potential's cell as it was.", "In our tests the cohesive energies of 22 transition metals missed by 0.4 eV per atom on average, and a compound carries its elements' errors in proportion.", "The states at the Fermi level are averaged over about 0.1 eV.", "A label such as Se1 counts that element's sites, in the structure's order.", "Without a U, r²SCAN can turn an insulating sulfide or selenide with moments into a metal, as r²SCAN did GaV₄S₈ in our tests, though most such metals had no gap in HSE06 either.", "r²SCAN can give a metal moments that are too large, or that the real one lacks, and can choose the wrong order."], "values": {"formation_energy_eV_per_atom": -1.252, "energy_above_hull_meV_per_atom": 31, "cohesive_energy_eV_per_atom": 4.5, "band_gap_eV": 0.0, "states_at_fermi_level_per_eV_per_atom": 0.48, "unenhanced_sommerfeld_coefficient_mJ_per_K2_per_mol_of_atoms": 1.14, "density_g_per_cm3": 4.93, "volume_Å3_per_atom": 22.74, "magnetic_order": "ferromagnetic", "kind_of_order_is_decided_in_this_method": true, "net_moment_μB_per_formula_unit": 6.99, "dimensions_of_bonding": 3, "is_polar": false, "nearest_neighbours_Å": {"Mn–Se": 2.47, "Ti–Se": 2.53}, "neighbours": {"Mn": "4 Se at 2.47 Å [MnSe₄ tetrahedron]", "Ti": "6 Se (3 at 2.53 and 3 at 2.66 Å) [TiSe₆ octahedron, angles 81 to 94°]", "Se1": "1 Mn at 2.47 Å and 3 Ti at 2.66 Å", "Se2": "3 Ti at 2.53 Å"}, "shortest_distances_of_other_pairs_Å": {"Ti–Ti": 3.46}, "lowest_mixture_of_other_formulas": [{"formula": "MnTi5Se10", "space_group": "P-1", "share_of_atoms": 0.615, "formation_energy_eV_per_atom": -1.282, "structure_is_by_analogy": true}, {"formula": "MnTi3Se6", "space_group": "R-3", "share_of_atoms": 0.385, "formation_energy_eV_per_atom": -1.27, "structure_is_from": "Alexandria"}], "energy_above_that_mixture_meV_per_atom": 26}, "structure": {"cell": {"a": 10.575}, "sites": [["Mn", "4a", 0, 0, 0], ["Ti", "16e", 0.3844, 0.3844, 0.3844], ["Se", "16e", 0.1346, 0.1346, 0.1346], ["Se", "16e", 0.6233, 0.6233, 0.6233]], "relaxed_in": "r²SCAN", "before_relaxation": {"source": "a calculated one from the Alexandria database", "space_group": "F-43m", "cell": {"a": 10.576}, "sites": [["Mn", "4a", 0, 0, 0], ["Ti", "16e", 0.3851, 0.3851, 0.3851], ["Se", "16e", 0.1341, 0.1341, 0.1341], ["Se", "16e", 0.6246, 0.6246, 0.6246]]}}, "notes_on_the_results": {"notes": ["Through its 4 Se, Mn shares corners with 12 Ti. Through its 6 Se, Ti shares edges with 6 Ti, and corners with 3 Mn.", "The formation energy is relative to antiferromagnetic δ-Mn (lower in r²SCAN than its usual form), ω-Ti (lower in r²SCAN than its usual form) and trigonal Se.", "The crystal lies 31 meV per atom above another structure of this formula, one built by analogy with a form of FeTi₄Se₈, in space group C2/m. That structure has a formation energy of −1.283 eV per atom and 21.5 Å³ per atom, and is listed with 13 atoms in its primitive cell. On its own mesh of k-points, that structure's gap is zero in r²SCAN (a full calculation may find another magnetic order, and a gap that differs by about 1 eV).", "A distortion to a lower symmetry strains the crystal by up to 0.4% and shifts atoms by up to 0.05 Å, which is averaged out in the structure that is given. Before that averaging, Ti has 6 Se at 2.52 to 2.67 Å."]}, "run_times": {"relaxation_and_ground_state": ["The learned potential PET-OMat, first guess at the structure, which DFT may not use (13 atoms): 8 s on 4 vCPUs (AMD EPYC).", "r²SCAN single point, 12 runs (13 atoms, spin-polarised): from 16 s (4×4×4 k-mesh, light settings) to 50 s (256 k-points, light settings) on 4 vCPUs (Intel Xeon), summing to 5.8 min.", "r²SCAN single point, 13 runs (spin-polarised): from 22 s (13 atoms, 8×8×8 k-mesh) to 3.4 min (52 atoms, 128 k-points) on 16 vCPUs (Intel Xeon), summing to 12 min.", "r²SCAN relaxation, 8 runs (spin-polarised): from 20 s (13 atoms, 5×5×5 k-mesh, 6 steps) to 3.3 min (52 atoms, 49 k-points, 5 steps) on 16 vCPUs (Intel Xeon), summing to 10 min.", "r²SCAN single point with band energies, 2 runs (13 atoms, 7×7×7 k-mesh, spin-polarised): 16 s (bands at 3 k-points) and 33 s (bands at 94 k-points) on 16 vCPUs (Intel Xeon).", "Together these used 6.5 vCPU-hours."]}}